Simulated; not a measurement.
{"formula": "ZnCoSnF6", "space_group": "P312", "property": "Bader charges", "method": {"name": "r²SCAN+U (U = 2.3 eV on Co), with Bader's analysis of the density", "program": "our DFT code", "known_error": "In our tests on over 100 crystals, our DFT code's and VASP's mean charges of an element differed by 0.01 e in the median, and by about 0.3 e at most, in perchlorates, where our DFT code's match a calculation with all the electrons."}, "notes": ["A Bader charge is not an oxidation state: in a salt it's usually smaller, and in an alloy it also counts how the atoms share the space.", "Our own script averages the atoms' charges, and gives any maximum of the density on a bond between two like atoms of a non-metal or metalloid to those atoms.", "The values leave out spin–orbit coupling.", "The remaining notes are on the crystal's structure and ground state.", "In our tests on five chlorides and bromides, the gap in r²SCAN with a U was up to 1.5 eV too narrow. We have tested no fluoride, whose gap may be several eV too narrow.", "r²SCAN+U can choose the wrong magnetic order, or give one to a crystal that really has none."], "caution": "The crystal's structure or ground state is in some doubt; see the notes after the results.", "values": {"mean_charges_e": {"Zn": 1.51, "Co": 1.54, "Sn": 1.71, "F": -0.79}, "mean_basin_volumes_Å3": {"Zn": 8.6, "Co": 9.2, "Sn": 20.0, "F": 14.8}}, "structure": {"cell": {"a": 5.366, "c": 5.081}, "sites": [["Zn", "1a", 0, 0, 0], ["Co", "1c", "1/3", "2/3", 0], ["Sn", "1f", "2/3", "1/3", 0.5], ["F", "6l", 0.0252, 0.3317, 0.7851]], "relaxed_in": "r²SCAN+U (U = 2.3 eV on Co)", "starting_structure": "a calculated one from the Alexandria database"}, "ground_state": {"method": "r²SCAN+U", "program": "our DFT code", "energy_above_hull_meV_per_atom": 54, "magnetic_order": "antiferromagnetic", "kind_of_order_is_decided_in_this_method": false}, "notes_on_the_results": {"notes": ["The remaining notes are on the crystal's structure and ground state.", "The magnetic order is undecided, since the lowest states are too close to rank with confidence.", "The gap depends on the order: in r²SCAN+U and on the same k-points, another state, with a net moment of 3.0 μB per formula unit, has a gap that is 0.09 eV narrower."]}, "run_times": {"this_property": ["Our DFT code, r²SCAN+U single point with Bader charges (18 atoms, 192 k-points, spin-polarised): 41 s on 16 vCPUs (AMD EPYC)."]}}